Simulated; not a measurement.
{"formula": "SrRuSbO6", "space_group": "P312", "property": "magnetic ground state among collinear orders", "method": {"name": "r²SCAN", "program": "dft", "known_error": "On insulators without a U in our tests, it told rightly whether a magnet has a net moment or is an antiferromagnet in 124 of 135, missed measured ordered moments by 0.4 μB on average, and gave an order to 9 of 22 that really have none. Its competing phases and elements may have used one too. Put on one zero, their energies agreed within 0.13 meV per atom in nine of ten, but about one magnetic run in fifty ended in another state."}, "notes": ["The moments are spins alone, and a site's is that within a sphere whose radius is about 0.4 of its atom's shortest bond. That holds only a third to three quarters of a 4d or 5d ion's spin.", "The values with spin–orbit coupling rest on a further run, with no atom moved and the spins started along c. All the others leave it out.", "The magnetic orders were compared without spin–orbit coupling, which is strong on Ru, and can change which is lowest."], "caution": "Some of these results are doubtful; see the notes after them.", "structure": {"cell": {"a": 5.244, "c": 5.373}, "sites": [["Sr", "1a", 0, 0, 0], ["Ru", "1d", "1/3", "2/3", 0.5], ["Sb", "1f", "2/3", "1/3", 0.5], ["O", "6l", 0.0053, 0.3781, 0.7024]], "relaxed_in": "r²SCAN", "starting_structure": "a calculated one from the Alexandria database"}, "values": {"magnetic_order": "antiferromagnetic", "kind_of_order_is_decided_in_this_method": true, "net_moment_μB_per_formula_unit": 0.0, "site_moments_μB": {"Ru": [1.57, -1.57], "O": [0.11, -0.11]}, "with_spin_orbit": {"sizes_of_spin_moments_μB": {"Ru": 1.57}}, "without_it_on_the_same_k_points": {"sizes_of_spin_moments_μB": {"Ru": 1.57}}, "list_of_orders": [{"order": "the ground state's order (spins opposed in 2/3 of the Ru–Ru pairs at 5.24 Å and all at 5.37 Å)", "energy_meV_per_magnetic_atom": -24}, {"order": "spins opposed in 2/3 of the Ru–Ru pairs at 5.24 Å and none at 5.37 Å", "energy_meV_per_magnetic_atom": -24}, {"order": "spins opposed in none of the Ru–Ru pairs at 5.24 Å and all at 5.37 Å", "energy_meV_per_magnetic_atom": -2.8}, {"order": "parallel spins", "energy_meV_per_magnetic_atom": 0}]}, "ground_state": {"method": "r²SCAN", "program": "dft", "energy_above_hull_meV_per_atom": 22}, "notes_on_the_results": {"notes": ["By their coarse meshes of k-points, the list's energies can be several meV off.", "Spins are opposed in 2/3 of the Ru–Ru pairs at 5.24 Å and in all at 5.37 Å. The spins form alternating (101) layers, 3.5 Å apart.", "This is the lowest state found from five collinear starts. The list's distances and energies, per Ru, are from rougher runs with fewer k-points, on the structure relaxed from parallel spins. With the two compared states relaxed and with the full k-points, this state lies 25 meV per Ru below parallel spins. The list leaves out the state without moments, which lies at +1013.", "By our own fit to the orders' energies, the Ru–Ru pairs at 5.24 Å favour opposed spins, yet this order has 1/3 of them parallel. So a non-collinear order, which this search leaves out, is likely to be lower.", "Without a U, the gap in r²SCAN of a compound with moments on an open d shell can be several times too narrow."]}}